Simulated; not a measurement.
{"formula": "SnP3O9", "space_group": "P312", "property": "Seebeck coefficient against doping and temperature", "of": {"carriers": "electrons"}, "method": {"name": "Boltzmann equation at a constant relaxation time, on r²SCAN's bands with spin–orbit coupling", "program": "The DFT code and BoltzTraP2 26.3.1", "known_error": "In our only tests with gaps over 1 eV in r²SCAN, on three oxides and TiCoSb, whose gaps reach 2.2 eV, it fell short of all 14 measured coefficients, typically by a third. Our checks add no k-points between the lines that a note describes, so a value can occasionally be off by several times what they show, above all where many bands cross near an edge, as in a supercell."}, "notes": ["Each mass is that of one parabolic band with as many electrons and the same conductivity or Seebeck coefficient.", "The values without an axis are for grains of all orientations side by side.", "While one sign of carrier conducts, the coefficient depends on how the relaxation time changes with energy, and not on its length. The second set of values has scattering in proportion to the density of states, which in doped crystals missed measurements by more, nearly always falling short, and sometimes had the wrong sign.", "The highest power factor is sought among the dopings of 10¹⁷ to 10²¹ per cm³ that give the coefficient the carriers' own sign, and leave the Fermi level within 0.5 eV of the gap.", "Doping only moves the Fermi level in the static crystal's bands, which is crude at 10²¹ per cm³. Phonon drag and polarons are left out, and whether the crystal can be so doped or so heated isn't calculated.", "The remaining notes are on the crystal's structure and ground state.", "The gap in r²SCAN is typically 20 to 30% too narrow, by our tests."], "caution": "The crystal's structure or ground state is in some doubt; see the notes after the results.", "values": {"net_doping_per_cm3": [1e+18, 1e+19, 1e+20, 1e+21], "seebeck_coefficient_microvolt_per_K": {"300 K": [-525, -329, -150, -24], "600 K": [-611, -414, -220, -43], "900 K": [-650, -452, -255, -58]}, "seebeck_coefficient_with_scattering_by_density_of_states_microvolt_per_K": {"300 K": [-465, -269, -94, 3], "600 K": [-555, -357, -167, -4], "900 K": [-603, -405, -209, -19]}, "seebeck_coefficient_by_axis_microvolt_per_K": {"a": {"300 K": [-533, -337, -159, -27], "600 K": [-621, -423, -229, -47], "900 K": [-657, -459, -261, -62]}, "c": {"300 K": [-495, -298, -108, 35], "600 K": [-559, -360, -162, 28], "900 K": [-597, -398, -199, 4]}}, "conductivity_over_relaxation_time_1e18_per_ohm_m_s": {"300 K": [0.019, 0.19, 1.7, 9.2], "600 K": [0.014, 0.14, 1.3, 7.7], "900 K": [0.01, 0.1, 0.98, 6.1]}, "conductivity_over_relaxation_time_by_axis_1e18_per_ohm_m_s": {"a": {"300 K": [0.022, 0.22, 2.1, 13], "600 K": [0.018, 0.18, 1.7, 11], "900 K": [0.014, 0.14, 1.3, 8.5]}, "c": {"300 K": [0.012, 0.12, 0.94, 1.3], "600 K": [0.0064, 0.063, 0.53, 1.3], "900 K": [0.0037, 0.036, 0.32, 1.1]}}, "fermi_level_above_the_conduction_band_bottom_eV": {"300 K": [-0.1, -0.03, 0.04, 0.21], "600 K": [-0.25, -0.13, 0.0, 0.19], "900 K": [-0.44, -0.26, -0.07, 0.17]}, "conductivity_mass_in_electron_masses": {"300 K": [1.5, 1.5, 1.6, 3.0], "600 K": [2.0, 2.0, 2.1, 3.7], "900 K": [2.7, 2.7, 2.9, 4.7]}, "seebeck_mass_in_electron_masses": {"300 K": [1.3, 1.3, 1.3, 0.81], "600 K": [1.2, 1.2, 1.2, 0.72], "900 K": [1.1, 1.1, 1.1, 0.65]}, "highest_power_factor_over_relaxation_time_1e10_W_per_m_K2_s": {"300 K": 3.8, "600 K": 6.7, "900 K": 7.1}, "doping_at_that_power_factor_per_cm3": {"300 K": 1e+20, "600 K": 2e+20, "900 K": 2e+20}, "seebeck_coefficient_at_that_power_factor_microvolt_per_K": {"300 K": -152, "600 K": -177, "900 K": -190}, "gap_of_these_bands_eV": 3.8}, "structure": {"cell": {"a": 6.854, "c": 10.44}, "sites": [["Sn", "1a", 0, 0, 0], ["Sn", "1b", 0, 0, 0.5], ["P", "6l", 0.1238, 0.3957, 0.2786], ["O", "6l", 0.0542, 0.3056, 0.1485], ["O", "6l", 0.102, 0.4881, 0.6963], ["O", "6l", 0.2443, 0.0014, 0.39]], "relaxed_in": "r²SCAN", "starting_structure": "a calculated one from the Materials Project"}, "ground_state": {"method": "r²SCAN", "program": "dft", "energy_above_hull_meV_per_atom": 34, "magnetic_order": "none"}, "notes_on_the_results": {"notes": ["The bands have a gap of 3.80 eV, against a gap of 3.81 eV without spin–orbit coupling.", "Within 0.3 eV of their bottom, the conduction bands have minima at A (one valley). Valleys with a barrier of under 15 meV between them count as one. Where two bands cross, the interpolation can make the crossing look like a valley.", "The sums count the calculated bands' states within 1.2 eV of the band edges, with BoltzTraP2's limit on the Fermi function's argument (fd._FD_XMAX) set to 60. For the second set, our script finds the mean squared velocity at each energy in bins of 0.005 meV, on up to eight randomly shifted k-meshes.", "BoltzTraP2 interpolated the bands from 93 k-points that symmetry leaves distinct, and misses further points near the edges by about 1 meV. The crystal's lattice planes lie up to 10.4 Å apart, so each k-point near a band edge was put on a line of 16 across the zone, at right angles to those planes. As a check, the sums were repeated with lines of half as many, and with a Fourier series that is smoother from one line to the next, each time with other random shifts. That changes the given tables of Seebeck coefficients and conductivities by 1% or less, with a coefficient's size taken as at least 86 μV/K and at most 500.", "The remaining notes are on the crystal's structure and ground state.", "Learned potentials relaxed some other structures of this formula and put them higher, and DFT didn't calculate them, so one may still be lower."]}, "run_times": {"this_property": ["r²SCAN+SOC single point with band energies, 2 runs (26 atoms, 24 k-points): 39 s (bands at 24 k-points) and 59 s (bands at 42 k-points) on 16 vCPUs (AMD EPYC).", "r²SCAN+SOC single point with band energies (26 atoms, 24 k-points, bands at 69 k-points): 5.7 min on 16 vCPUs (Intel Xeon).", "BoltzTraP2, band interpolation and Boltzmann transport, 3 runs (26 atoms, 4 bands): from 7 s to 8 s (both of those: 93 irreducible k-points) on 4 vCPUs (AMD EPYC), summing to 22 s.", "BoltzTraP2, band interpolation and search for valleys (26 atoms, 4 bands, 30 irreducible k-points): 2 s on 4 vCPUs (AMD EPYC).", "Together these used 2.0 vCPU-hours."]}}